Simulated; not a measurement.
{"reaction": "Si(iPr)Cl3 → SiCl3 + iPr", "what": "Loss of iPr from trichloro(isopropyl)silane as a radical, in the gas", "ligands": {"iPr": "isopropyl"}, "about": "Each species is calculated as one uncharged molecule in vacuum, in its lowest form found, whatever its form in a real solid, liquid or vapour. Molecules are chosen to fill series, and some have never been made.", "series": ["Loss of iPr from M(iPr)Cl3 as a radical, in the gas", "Loss of X from SiCl3X as a radical, in the gas", "Loss of iPr from Si(iPr)Z3 as a radical, in the gas"], "method": {"program": "The DFT code, in Gaussian basis sets, with all electrons and scalar relativity (X2C).", "structures": "Shapes, conformers and spins were searched with the learned potential OrbMol-v2. The lowest few of each spin were then relaxed in PBE0-D3(BJ), which also gave the harmonic vibrations. That used x2c-TZVPPall on C and H, and the energies' basis on other atoms.", "energies": "Single points on those structures, each with a search for lower electronic states, in x2c-TZVPPall (quadruple zeta from K on) with added diffuse functions, and with no counterpoise correction. Open shells are unrestricted, and so is a singlet where that lowers it. Each species has the spin that is lowest in ωB97M-V, which is the main method. ωB97M(2) is a double hybrid.", "CCSD(T)": "On restricted Hartree–Fock orbitals, in x2c-TZVPPall, plus MP2's change on going to x2c-QZVPPall with added diffuse functions. Hf to Hg instead have cc-pwCVTZ-PP and cc-pwCVQZ-PP, with core potentials. The valence is correlated, with any shells just under it, and the rest is frozen. It isn't extrapolated to a complete basis.", "thermal_terms": "An ideal gas at 1 bar, of rigid rotors with PBE0-D3(BJ)'s unscaled harmonic vibrations. The entropy of modes under about 100 cm⁻¹ is damped by Grimme's formula. Only one conformer counts, so entropies and free energies of floppy molecules are rough. All the methods share these terms, and the spin–orbit shift.", "charges_and_bond_orders": "Intrinsic charges and spin populations come from the DFT code's own form of intrinsic atomic orbitals, and bond orders are Wiberg–Mayer indices in similar orbitals.", "spin_orbit_coupling": "Only degenerate radicals' first-order lowering is counted, from their PBE0 orbitals, or for a free atom from the DFT code's built-in PBE atom."}, "check_against_measurements": "On 36 measured main-group bond enthalpies (nearly all to H, halogens or alkyls, and none of them to Ga or In), ωB97M-V is off by a mean of 10 kJ/mol (3.1%), and passes the marks that were set beforehand. Its changes between like molecules are 18% off, and 40 of the 40 clear ones have the right sign. The other methods' mean errors are PBE0-D3(BJ) 4.7% on 39, r²SCAN-D4 5.4% on 39, ωB97M(2) 3.3%, CCSD(T) 3.3% on 38. Cases that the two ωB97M functionals were probably fitted to don't count for those.", "check_of_the_search": "Of 139 random reactions that were searched again, with 2.5 times the effort and other random starts, 0 of 263 species and 2 of 32 saddles came out over 4 kJ/mol lower. The largest fall in a barrier was 41 kJ/mol (13%). The reaction enthalpies moved by a mean of 0.1 kJ/mol (0.04%). That leaves out 1 whose repeat hadn't ended.", "products_less_reactants": {"enthalpy_at_298_K_kJ_per_mol": {"ωB97M-V": 372.5, "PBE0-D3(BJ)": 347.0, "r²SCAN-D4": 327.3, "ωB97M(2)": 376.7, "CCSD(T)": 370.6}, "agreement": "The 5 values agree on its sign. They span 49 kJ/mol, or 13% of ωB97M-V's.", "its_parts_kJ_per_mol": {"ωB97M-V electronic energy": 386.6, "spin–orbit shift": 0.0, "PBE0-D3(BJ) zero-point energy": -17.7, "heating to 298 K": 3.5}, "PBE0-D3(BJ)_entropy_at_298_K_J_per_mol_K": 196, "ωB97M-V_Gibbs_energy_at_1_bar_kJ_per_mol": {"298 K": 314, "500 K": 274, "700 K": 234}, "D3(BJ)_dispersion's_part_of_PBE0's_value_kJ_per_mol": 17.4}, "the_broken_bond_in_PBE0-D3(BJ)": {"ligand": "iPr", "distances_Å": {"Si–C": 1.86}, "bond_order": 0.84, "relaxed_force_constant_N_per_m": 285, "ligand's_intrinsic_charge_e": -0.22, "ligand's_Bader_charge_e": -0.61, "electronic_energy_to_part_the_unrelaxed_fragments_kJ_per_mol": 394, "their_relaxation_afterwards_kJ_per_mol": {"the rest": -1, "the ligand": -33}}, "ceilings_on_the_rate": {"method": "A rough ceiling, as no path was searched: the equilibrium constant, times the rate at which the two products would rejoin if every collision of hard spheres 5 Å across did so, and at most kT/h. A barrier to rejoining, a change of spin or the need to line up makes the real rate lower, perhaps by powers of ten. It's the forward rate alone, in the high-pressure limit, so a small molecule at a reactor's pressure can be far slower, and a surface far faster. The rates aren't checked against measurements, and an error of 10 kJ/mol changes one 8-fold at 300 °C. The methods share their entropies, whose error can be tenfold too, and isn't in the spread.", "200 °C": {"log10_of_the_rate_per_s": {"ωB97M-V": -21.0, "PBE0-D3(BJ)": -18.2, "r²SCAN-D4": -16.0, "ωB97M(2)": -21.4, "CCSD(T)": -20.8}, "spread_across_methods_in_powers_of_ten": 5.5, "in_ωB97M-V": {"set_by": "the products' parting", "ΔH_kJ_per_mol": 372, "log10_of_the_prefactor_of_exp(−ΔH/RT)_per_s": 20.1}}, "300 °C": {"log10_of_the_rate_per_s": {"ωB97M-V": -13.8, "PBE0-D3(BJ)": -11.5, "r²SCAN-D4": -9.7, "ωB97M(2)": -14.2, "CCSD(T)": -13.6}, "spread_across_methods_in_powers_of_ten": 4.5, "in_ωB97M-V": {"set_by": "the products' parting", "ΔH_kJ_per_mol": 371, "log10_of_the_prefactor_of_exp(−ΔH/RT)_per_s": 20.0}}, "400 °C": {"log10_of_the_rate_per_s": {"ωB97M-V": -8.8, "PBE0-D3(BJ)": -6.8, "r²SCAN-D4": -5.3, "ωB97M(2)": -9.1, "CCSD(T)": -8.7}, "spread_across_methods_in_powers_of_ten": 3.8, "in_ωB97M-V": {"set_by": "the products' parting", "ΔH_kJ_per_mol": 370, "log10_of_the_prefactor_of_exp(−ΔH/RT)_per_s": 19.9}}}, "species": [{"species": "Si(iPr)Cl3", "name": "trichloro(isopropyl)silane", "formula": "C3H7Cl3Si", "spin": "singlet", "starts_relaxed": {"by the learned potential": 16, "by DFT, until clearly higher": 1}, "in_PBE0-D3(BJ)": {"bonds_to_the_centre": [{"ligand": "iPr", "count": 1, "distances_Å": {"Si–C": 1.86}, "bond_order": 0.84, "relaxed_force_constant_N_per_m": 285, "ligand's_intrinsic_charge_e": -0.22}, {"ligand": "Cl", "count": 3, "distances_Å": {"Si–Cl": 2.043}, "bond_order": 0.89, "relaxed_force_constant_N_per_m": 281, "ligand's_intrinsic_charge_e": -0.31}], "angles_degrees": {"C–Si–Cl": [111], "Cl–Si–Cl": [108]}, "centre's_charge_e": {"intrinsic": 1.14, "Bader": 2.88}, "dipole_moment_D": 2.24, "highest_filled_level_eV": -8.67, "orbital_gap_eV": 8.32, "zero_point_energy_kJ_per_mol": 261.9, "entropy_at_298_K_J_per_mol_K": 410, "strongest_harmonic_infrared_bands_[cm⁻¹,km/mol]": [[598, 343], [686, 69], [3045, 46], [3115, 31], [3132, 27]], "atoms_Å": "Si 0.000 0.000 0.000; C -0.274 -2.100 1.833; C -0.963 -1.461 0.631; C -1.222 -2.474 -0.480; H 0.698 -2.512 1.553; H -0.117 -1.389 2.645; H -0.882 -2.922 2.218; H -1.921 -1.033 0.954; H -0.285 -2.901 -0.846; H -1.745 -2.032 -1.329; H -1.832 -3.297 -0.100; Cl 1.843 -0.580 -0.664; Cl -0.975 0.902 -1.551; Cl 0.264 1.392 1.471"}}, {"species": "SiCl3", "name": "silicon trichloride", "formula": "Cl3Si", "spin": "doublet", "⟨S²⟩_in_ωB97M-V": 0.752, "starts_relaxed": {"by the learned potential": 16, "by DFT, until clearly higher": 3}, "in_PBE0-D3(BJ)": {"bonds_to_the_centre": [{"ligand": "Cl", "count": 3, "distances_Å": {"Si–Cl": 2.043}, "bond_order": 0.97, "relaxed_force_constant_N_per_m": 277, "ligand's_intrinsic_charge_e": -0.28}], "angles_degrees": {"Cl–Si–Cl": [109]}, "centre's_charge_e": {"intrinsic": 0.83, "Bader": 2.2}, "centre's_intrinsic_spin_population": 0.73, "dipole_moment_D": 0.56, "highest_filled_level_eV": -7.11, "orbital_gap_eV": 3.62, "zero_point_energy_kJ_per_mol": 13.2, "entropy_at_298_K_J_per_mol_K": 320, "strongest_harmonic_infrared_bands_[cm⁻¹,km/mol]": [[162, 2], [237, 5], [470, 19], [586, 336]], "atoms_Å": "Si 0.000 0.000 0.000; Cl 1.492 -1.090 -0.872; Cl 0.584 1.951 0.158; Cl -0.384 -0.747 1.862"}}, {"species": "iPr", "name": "isopropyl radical", "formula": "C3H7", "smiles": "C[CH]C", "spin": "doublet", "⟨S²⟩_in_ωB97M-V": 0.754}], "run_times": ["search over shapes, conformers and spins, with the learned potential OrbMol-v2, 3 runs (4 to 14 atoms): 11 to 39 s each on 4 vCPUs (AMD EPYC, Intel Xeon).", "PBE0-D3(BJ) relaxations and vibrations, in the DFT code (14 atoms): 120 s on 8 vCPUs (AMD EPYC).", "single points in four functionals, with PBE0's charges and bond orders, in the DFT code (14 atoms): 70 s on 8 vCPUs (AMD EPYC).", "PBE0-D3(BJ) relaxations and vibrations, in the DFT code, 2 runs (4 to 10 atoms): 15 to 69 s each on 4 vCPUs (AMD EPYC).", "single points in four functionals, with PBE0's charges and bond orders, in the DFT code, 2 runs (4 to 10 atoms): 15 to 28 s each on 4 vCPUs (AMD EPYC).", "CCSD(T) in a triple-zeta basis, and MP2 in a quadruple-zeta one, in the DFT code (14 atoms): 121 s on 16 vCPUs (AMD EPYC).", "CCSD(T) in a triple-zeta basis, and MP2 in a quadruple-zeta one, in the DFT code, 2 runs (4 to 10 atoms): 19 to 24 s each on 8 vCPUs (AMD EPYC).", "PBE0-D3(BJ) single points of the two unrelaxed fragments, in the DFT code (4 atoms): 10 s on 4 vCPUs (AMD EPYC)."]}